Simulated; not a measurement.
{"formula": "Ba3EuBr4F4", "space_group": "P4mm", "property": "effective masses", "method": {"name": "r²SCAN+rVV10 without spin–orbit coupling or phonons, as the bare bands' conductivity masses, averaged over each edge's carriers at 300 K", "program": "The DFT code and BoltzTraP2 26.3.1", "known_error": "We have no test on magnets or on bands as narrow as its holes', whose masses depend strongly on the functional, and whose real carriers often hop as small polarons."}, "notes": ["A carrier's mass is the harmonic mean over directions.", "The distance to the next band is the least at one k-point, among the states within 0.1 eV of the edge.", "A density-of-states mass is that of one band with both spins which would hold as many carriers.", "Spin–orbit coupling on its heavy atoms can change the masses markedly.", "The moments are held in their order, which a real crystal may have lost at 300 K. Another order, even of nearly the same energy, can halve or double a heavy mass.", "Values are capped at 50 mₑ. A heavier mass is only rough, and the interpolation's noise can make it far too light.", "r²SCAN+rVV10 puts europium's filled 4f states too high, so the holes here may be theirs where a real crystal's aren't.", "The remaining notes are on the crystal's structure and ground state.", "r²SCAN can make the volume of a compound of divalent Eu 5% too small.", "r²SCAN puts europium's filled 4f states too high, so the real gap may be much wider than r²SCAN's.", "r²SCAN+rVV10 can choose the wrong magnetic order, or give one to a crystal that really has none."], "caution": "Some of these results are doubtful; see the notes after them.", "structure": {"cell": {"a": 4.42, "c": 14.713}, "sites": [["Ba", "1a", 0, 0, 0], ["Ba", "1a", 0, 0, 0.4862], ["Ba", "1b", 0.5, 0.5, 0.6841], ["Eu", "1b", 0.5, 0.5, 0.1842], ["Br", "1a", 0, 0, 0.2584], ["Br", "1a", 0, 0, 0.7667], ["Br", "1b", 0.5, 0.5, 0.4034], ["Br", "1b", 0.5, 0.5, 0.9187], ["F", "2c", 0.5, 0, 0.0978], ["F", "2c", 0.5, 0, 0.5855]], "relaxed_in": "r²SCAN+rVV10", "starting_structure": "a calculated one, made by putting other elements into a structure from the Materials Project or the Crystallography Open Database and relaxing it with the learned potential PET-OMat"}, "values": {"electron_mass_mₑ": 0.55, "electron_masses_by_direction_mₑ": {"in the ab plane": 0.42, "along c": 1.3}, "electron_density_of_states_mass_mₑ": 0.46, "effective_density_of_conduction_states_at_300_K_per_cm3": 7.9e+18, "conduction_bottom_at": "Γ", "distance_to_the_next_conduction_band_of_its_spin_eV": 0.2, "distance_to_the_conduction_bottom_of_the_other_spin_eV": 0.03, "hole_mass_mₑ": "over 50", "hole_masses_by_direction_mₑ": {"in the ab plane": "over 50", "along c": "over 50"}, "hole_density_of_states_mass_mₑ": 21, "effective_density_of_valence_states_at_300_K_per_cm3": 2.4e+21, "valence_top_at": "M", "distance_to_the_next_valence_band_of_its_spin_eV": 0.0, "distance_to_the_valence_top_of_the_other_spin_eV": "over 3"}, "ground_state": {"method": "r²SCAN+rVV10", "program": "dft", "energy_above_hull_meV_per_atom": 12, "magnetic_order": "ferromagnetic", "kind_of_order_is_decided_in_this_method": false}, "notes_on_the_results": {"notes": ["Holes, whose edge lies at M: 130 mₑ in the ab plane and over 66000 along c, with a harmonic mean of 190. Their density-of-states mass, that of one band with both spins which would hold as many carriers as all their valleys do, is 21.1 mₑ. At the edge's own wavevector, the next band of its spin lies 0.08 eV lower. Among the states within 0.1 eV of the edge, that vertical distance falls to zero. The other spin's edge lies about 4.02 eV lower.", "The gap of these bands, 1.15 eV, is well under HSE06's, 3.30, so their edges may be other states than the real ones, or have other shapes.", "The remaining notes are on the crystal's structure and ground state.", "The magnetic order is undecided, since the lowest states are too close to rank with confidence."]}, "run_times": {"this_property": ["r²SCAN+rVV10 single point with band energies, 6 runs (12 atoms, 144 k-points, spin-polarised): from 14 s (bands at 60 k-points) to 81 s (bands at 320 k-points) on 16 vCPUs, summing to 3.6 min.", "BoltzTraP2, band interpolation and Boltzmann transport (12 atoms, 11 bands, 135 irreducible k-points): 7 s on 4 vCPUs (AMD EPYC).", "Together these used 58 vCPU-minutes."]}}